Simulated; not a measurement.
{"formula": "LaSF", "space_group": "P6_3/mmc", "property": "effective masses", "method": {"name": "r²SCAN without spin–orbit coupling or phonons, as the bare bands' conductivity masses, averaged over each edge's carriers at 300 K", "program": "The DFT code and BoltzTraP2 26.3.1", "known_error": "In our tests against HSE06 with spin–orbit coupling, r²SCAN's mean masses were 8% off for the electrons of 12 semiconductors and 13% off for the holes of nine, which were mostly too light."}, "notes": ["A carrier's mass is the harmonic mean over directions.", "The distance to the next band is the least at one k-point, among the states within 0.1 eV of the edge.", "The remaining notes are on the crystal's structure and ground state.", "The gap in r²SCAN is typically 20 to 30% too narrow, by our tests."], "caution": "The crystal's structure or ground state is in some doubt; see the notes after the results.", "structure": {"cell": {"a": 4.175, "c": 7.806}, "sites": [["La", "2c", "1/3", "2/3", 0.25], ["S", "2a", 0, 0, 0], ["F", "2d", "1/3", "2/3", 0.75]], "relaxed_in": "r²SCAN", "starting_structure": "a calculated one from the Open Quantum Materials Database"}, "values": {"electron_mass_mₑ": 0.52, "electron_masses_by_direction_mₑ": {"in the ab plane": 0.59, "along c": 0.42}, "electron_density_of_states_mass_mₑ": 0.51, "effective_density_of_conduction_states_at_300_K_per_cm3": 9.2e+18, "conduction_bottom_at": "Γ", "distance_to_the_next_conduction_band_eV": 1.23, "hole_mass_mₑ": 0.64, "hole_masses_by_direction_mₑ": {"in the ab plane": 1.1, "along c": 0.34}, "hole_density_of_states_mass_mₑ": 0.7, "effective_density_of_valence_states_at_300_K_per_cm3": 1.5e+19, "valence_top_at": "Γ", "distance_to_the_next_valence_band_eV": 0.14}, "ground_state": {"method": "r²SCAN", "program": "dft", "energy_above_hull_meV_per_atom": 30, "magnetic_order": "none"}, "notes_on_the_results": {"notes": ["The remaining notes are on the crystal's structure and ground state.", "The crystal lies 30 meV per atom above another structure of this formula, a measured one (COD 1521890) in space group P4/nmm."]}, "run_times": {"this_property": ["r²SCAN single point with band energies, 5 runs (6 atoms, 108 k-points): from 5 s (bands at 38 k-points) to 13 s (bands at 320 k-points) on 4 vCPUs (Intel Xeon), summing to 47 s.", "BoltzTraP2, band interpolation and Boltzmann transport (6 atoms, 4 bands, 122 irreducible k-points): 5 s on 4 vCPUs (Intel Xeon).", "Together these used 3.5 vCPU-minutes."]}}